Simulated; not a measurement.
{"material": "amorphous Zr₅₃Ni₄₇", "family": "amorphous metals", "design": {"base": "Zr", "second": "Ni", "second_percent": 47, "third": null, "third_percent": 0, "fourth": null, "fourth_percent": 0}, "nominal_atomic_percent": {"Ni": 47.0, "Zr": 53.0}, "method": "The learned potential PET-MAD-S 1.6 cooled 6 melts of about 100 atoms (starting temperature 1800 to 2000 K) at 14 to 16 K/ps, with its pressure corrected to DFT's, to 45% of their starting temperature, and then to 300 K in a few ps. r²SCAN then relaxed each glass's atoms and volume at 0 K. So fast a quench leaves more disorder than a real glass has, and the composition may really crystallise or unmix. VASP then calculated the cells in r²SCAN at one k-point, without spin. A cell counts as relaxed if no force is over 0.15 eV/Å. A learned potential proposes how the ions follow a strain, and directions in which it slides are pinned. That can leave one cell's modulus a fifth too high. The moduli are Voigt's averages, an upper bound. Neighbours are counted within the mean of their solid-angle shells, and their means are over the atoms. The mean bond length averages each kind of bond's median. In the list of neighbours alone, the pairs of Zr with any metal are instead counted up to the first minimum in each pair's radial distribution function, pooled over our metallic glasses: 3.74 Å for Ni–Zr and 4.18 Å for Zr–Zr. Those minima are broad, and cutoffs that were 0.1 Å shorter would lower the count around Zr by 2%. The longest of those pairs needn't touch. The solid-angle shells leave out a large atom's furthest neighbours, so the mean coordination number is under this list's average of 13.3, and the mean bond length is shorter than it would be over this list's pairs. Counts up to those minima weren't in the check against measurements. The formation energy is from the elements' crystals and molecules, whose runs had their own cutoff and k-meshes, with no correction.", "check_against_measurements": {"summary": "Against measurements on amorphous metals, this method's mean error, and its root-mean-square error in a change, were: density 3% high and 9% (31 cases); Young's modulus 9% low and 17% (58 cases, and 2 with no value). Over amorphous materials of all sorts, they were 1% high and 2% for 50 bond lengths, and 1% high and 13% for 53 coordination numbers. No formation energy or thermal conductivity was compared. Magnetisations were compared almost only for alloys rich in Fe, Co and Ni. The spins start parallel, so a dilute alloy can keep a moment here and really be no ferromagnet, as Co₄₅Y₅₅ did, with 0.12 T.", "properties": {"density": {"bar": "missed, with an error in a change of 9%, against a bar of 5.5% and 80% for predicting no change", "least_change_taken_as_resolved": "10%"}, "Young's modulus": {"bar": "missed, with an error in a change of 17% (20% among films), against a bar of 11% and 81% for predicting no change", "least_change_taken_as_resolved": "22%"}}}, "density_g_per_cm3": {"mean": 7.449, "standard_error": 0.009, "cells": 6}, "youngs_modulus_gpa": null, "mean_coordination": {"mean": 12.157, "standard_error": 0.03, "cells": 6}, "mean_bond_length_angstrom": {"mean": 2.891, "standard_error": 0.002, "cells": 6}, "formation_energy_ev_per_atom": {"mean": -0.287, "standard_error": 0.002, "cells": 6}, "reuss_lower_bound_on_youngs_modulus_gpa": null, "neighbours": {"Ni": {"Ni": {"number": 3.213, "median_distance_angstrom": 2.592}, "Zr": {"number": 7.45, "median_distance_angstrom": 2.744}}, "Zr": {"Ni": {"number": 6.607, "median_distance_angstrom": 2.744}, "Zr": {"number": 8.994, "median_distance_angstrom": 3.318}}}, "notes_on_the_results": {"why_null": "Values of youngs_modulus_gpa and reuss_lower_bound_on_youngs_modulus_gpa that aren't known to be sound are left out."}, "run_times": ["melt and quench on the learned potential PET-MAD-S 1.6 (with VASP's single points, to correct its pressure), 6 runs (100 atoms): 4,441 to 9,570 s each on 4 vCPUs (AMD EPYC, Intel Xeon).", "r²SCAN relaxation in VASP, 6 runs (100 atoms): 2,322 to 6,388 s each on 16 vCPUs (AMD EPYC, Intel Xeon).", "r²SCAN elastic constants in VASP, 6 runs (100 atoms): 1,950 to 4,707 s each on 16 vCPUs (AMD EPYC, Intel Xeon)."]}